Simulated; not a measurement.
{"formula": "SrCeV2O8", "space_group": "I-4m2", "property": "electric field gradients and quadrupole couplings", "method": {"name": "r²SCAN", "program": "dft", "known_error": "In our tests on 74 crystals, 83 quadrupole couplings of various elements lay typically 10% from the measured ones, and within 25% four times in five, though small ones can be far off."}, "notes": ["The gradients are for atoms at rest. Vzz is the tensor's principal value of largest size. A coupling is the size of eQVzz/h, for the isotope's tabulated quadrupole moment Q (Stone, IAEA, INDC(NDS)-0833, 2021). A site's number counts its element's sites in the structure's order.", "Spin–orbit coupling is left out, which can move the gradients at and beside Ce. In our tests it moved some heavy elements' by next to nothing, and Bi's in Bi₂Se₃ by over half.", "The remaining notes are on the crystal's structure and ground state.", "The gap in r²SCAN is typically 20 to 30% too narrow, by our tests."], "values": {"sites": {"Sr": {"Vzz_1e21_V_per_m2": 2.98, "asymmetry": 0.0, "isotope": "87Sr", "quadrupole_coupling_size_MHz": 22.0, "highest_NQR_line_MHz": 3.66}, "Ce": {"Vzz_1e21_V_per_m2": -3.54, "asymmetry": 0.0}, "V1": {"Vzz_1e21_V_per_m2": -0.86, "asymmetry": 0.0, "Vzz_axis": "along c", "isotope": "51V", "quadrupole_coupling_size_MHz": 1.08, "highest_NQR_line_MHz": 0.23}, "V2": {"Vzz_1e21_V_per_m2": -7.82, "asymmetry": 0.0, "Vzz_axis": "along c", "isotope": "51V", "quadrupole_coupling_size_MHz": 9.83, "highest_NQR_line_MHz": 2.11}, "O1": {"Vzz_1e21_V_per_m2": 2.51, "asymmetry": 0.09, "isotope": "17O", "quadrupole_coupling_size_MHz": 1.55, "highest_NQR_line_MHz": 0.465}, "O2": {"Vzz_1e21_V_per_m2": 2.32, "asymmetry": 0.44, "isotope": "17O", "quadrupole_coupling_size_MHz": 1.44, "highest_NQR_line_MHz": 0.416}}}, "structure": {"cell": {"a": 7.351, "c": 6.404}, "sites": [["Sr", "2a", 0, 0, 0], ["Ce", "2c", 0, 0.5, 0.25], ["V", "2b", 0, 0, 0.5], ["V", "2d", 0, 0.5, 0.75], ["O", "8i", 0.1873, 0, 0.6594], ["O", "8i", 0.328, 0, 0.0711]], "relaxed_in": "r²SCAN", "starting_structure": "a calculated one, made by putting other elements into a structure from the Materials Project or the Crystallography Open Database and relaxing it with the learned potential PET-OMat"}, "ground_state": {"method": "r²SCAN", "program": "dft", "energy_above_hull_meV_per_atom": 0, "magnetic_order": "none"}, "notes_on_the_results": {"notes": ["By Löwdin's projections, V1's d orbitals hold 3.27 electrons, and dxy + dx²−y² − (dxz + dyz)/2 − dz² is −0.01, with z along the axis of Vzz; V2's d orbitals hold 3.27 electrons, and dxy + dx²−y² − (dxz + dyz)/2 − dz² is −0.06, with z along the axis of Vzz. These counts move charge from anions to cations, so they compare only between sites with like neighbours, and to about 0.03 electron. A positive imbalance makes Vzz more positive, but uneven p orbitals, which aren't counted, often outweigh it."]}, "run_times": {"this_property": ["r²SCAN single point with electric field gradients (12 atoms, 6×6×6 k-mesh): 15 s on 4 vCPUs (Intel Xeon).", "r²SCAN single point (12 atoms, 6×6×6 k-mesh): 23 s on 4 vCPUs (Intel Xeon).", "Together these used 2.5 vCPU-minutes."]}}